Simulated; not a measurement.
{"series": "Capture at the levels of Mg_Zn–v_Zn in wurtzite ZnO", "what_changes": "the charge", "about": "These values are gathered from the members' own records, and the series may have further members that aren't given here. A pair of members is compared in the methods that have both. The methods disagree on it if two put it in opposite orders, each by more than any stated margin, and it's otherwise too close to tell if one is within that margin. Signs are counted likewise. A percentage is null where the mean size is within the margin. Agreement between methods doesn't show that they're right.", "quantities": [{"quantity": "the level above the valence band, in eV", "methods_and_checks": ["DFT, in supercells of 120 to 224 sites, with the screened hybrid HSE06, r²SCAN with 1/ε∞ of exact exchange (DD-r²SCAN), the middle-range hybrid HISS and plain r²SCAN. Each has its own band edges and its own curves, along the line between the two charges' minima. A small v is a vacancy. HSE06's levels passed their lab check, missing 55 measured ones, mostly in Si, Ge and GaN, by 0.13 eV on average (10% of the gap), while HISS's and r²SCAN's failed it. HSE06's differences within a host missed by 0.14 eV, nearly their own mean size, its only three in oxides were about 0.4 eV too shallow, and no gate oxide or silicon nitride was checked."], "members": [{"member": "(+1/0)", "note": "Its own record has further notes. It's outside the gap in r²SCAN.", "HSE06": 0.35, "DD-r²SCAN": 0.86, "HISS": 0.87, "r²SCAN": -0.19}, {"member": "(0/-1)", "note": "Its own record has further notes.", "HSE06": 0.75, "DD-r²SCAN": 1.25, "HISS": 1.26, "r²SCAN": 0.19}, {"member": "(-1/-2)", "HSE06": 1.09, "DD-r²SCAN": 1.6, "HISS": 1.62, "r²SCAN": 0.57}], "agreement": {"margin": 0.03, "all methods": {"on_each_pair's_order": {"agree": 3, "disagree": 0}}, "DD-r²SCAN against HSE06": {"on_each_member's_sign": {"agree": 3, "disagree": 0}, "on_each_pair's_order": {"agree": 3, "disagree": 0}, "mean_difference": 0.507, "mean_absolute_difference_as_percent_of_the_mean_size": 69.4, "mean_absolute_difference_in_changes_between_members_as_percent_of_their_mean_size": 1.4}, "HISS against HSE06": {"on_each_member's_sign": {"agree": 3, "disagree": 0}, "on_each_pair's_order": {"agree": 3, "disagree": 0}, "mean_difference": 0.52, "mean_absolute_difference_as_percent_of_the_mean_size": 71.2, "mean_absolute_difference_in_changes_between_members_as_percent_of_their_mean_size": 2.7}, "r²SCAN against HSE06": {"on_each_pair's_order": {"agree": 3, "disagree": 0}, "mean_difference": -0.54, "mean_absolute_difference_as_percent_of_the_mean_size": 74.0, "mean_absolute_difference_in_changes_between_members_as_percent_of_their_mean_size": 5.4}}}, {"quantity": "the mean of the two charges' relaxation energies, in eV", "methods_and_checks": ["DFT, in supercells of 120 to 224 sites, with the screened hybrid HSE06, r²SCAN with 1/ε∞ of exact exchange (DD-r²SCAN), the middle-range hybrid HISS and plain r²SCAN. Each has its own band edges and its own curves, along the line between the two charges' minima. A small v is a vacancy. These missed their lab check: 20 in HSE06, mostly in GaN, were too large by 0.17 eV on average (53% of their mean), as an offset and not a factor, though changes within a host were good to 28%."], "members": [{"member": "(+1/0)", "note": "Its own record has further notes.", "HSE06": 0.59, "DD-r²SCAN": 0.84, "HISS": 1.01, "r²SCAN": 0.23}, {"member": "(0/-1)", "note": "Its own record has further notes.", "HSE06": 0.64, "DD-r²SCAN": 0.85, "HISS": 1.01, "r²SCAN": 0.24}, {"member": "(-1/-2)", "HSE06": 0.7, "DD-r²SCAN": 0.86, "r²SCAN": 0.26}]}, {"quantity": "the classical barrier to capturing an electron, in eV, where the level is in the gap and the curves give one under 2.5", "methods_and_checks": ["DFT, in supercells of 120 to 224 sites, with the screened hybrid HSE06, r²SCAN with 1/ε∞ of exact exchange (DD-r²SCAN), the middle-range hybrid HISS and plain r²SCAN. Each has its own band edges and its own curves, along the line between the two charges' minima. A small v is a vacancy. These missed their lab check: half of 16 in HSE06 were 0.12 to 2.3 eV where the measured activation energy is under 0.09, so a high one doesn't show that the real capture is slow."], "members": [{"member": "(+1/0)", "note": "Its own record has further notes. HSE06's is not found, as the level stops moving. DD-r²SCAN's and HISS's rest on an extended curve. In HSE06 the carrier moves to other atoms on the way to the conduction band, and the curves follow it."}, {"member": "(0/-1)", "note": "Its own record has further notes. HSE06's is 0.3 to 0.6, by where the extension begins. DD-r²SCAN's, HISS's and r²SCAN's rest on an extended curve. In HSE06 the range of the electron's barrier includes an extension from a point at which two orbitals seem to mix, which tends to be too high."}, {"member": "(-1/-2)", "HSE06": 0.08}]}, {"quantity": "the classical barrier to capturing a hole, in eV, where the level is in the gap and the curves give one under 2.5", "methods_and_checks": ["DFT, in supercells of 120 to 224 sites, with the screened hybrid HSE06, r²SCAN with 1/ε∞ of exact exchange (DD-r²SCAN), the middle-range hybrid HISS and plain r²SCAN. Each has its own band edges and its own curves, along the line between the two charges' minima. A small v is a vacancy. These missed their lab check: half of 16 in HSE06 were 0.12 to 2.3 eV where the measured activation energy is under 0.09, so a high one doesn't show that the real capture is slow."], "members": [{"member": "(+1/0)", "note": "Its own record has further notes. DD-r²SCAN's rests on an extended curve.", "HSE06": 0.03, "DD-r²SCAN": 0.0, "HISS": 0.0}, {"member": "(0/-1)", "note": "Its own record has further notes. HSE06's, DD-r²SCAN's and HISS's rest on an extended curve.", "HSE06": 0.04, "DD-r²SCAN": 0.09, "HISS": 0.04, "r²SCAN": 0.0}, {"member": "(-1/-2)", "note": "HSE06's is 0.2 to 0.3, by where the extension begins. HISS's and r²SCAN's rest on an extended curve."}]}]}